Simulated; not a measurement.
{"formula": "MnVO(PO4)", "space_group": "P-1", "property": "electric field gradients and quadrupole couplings", "method": {"name": "r²SCAN+U (U = 1.7 eV on Mn and 1 eV on V)", "program": "dft", "known_error": "In our tests on 74 crystals, none a known magnet or with a U, 83 quadrupole couplings lay typically 10% from the measured ones, but small ones can be far off, and in four salts with nearly degenerate d orbitals Fe's Mössbauer splittings were mostly 1.6 to 3 times too large."}, "notes": ["The gradients are for atoms at rest. Vzz is the tensor's principal value of largest size. A coupling is the size of eQVzz/h, for the isotope's tabulated quadrupole moment Q (Stone, IAEA, INDC(NDS)-0833, 2021). A site's number counts its element's sites in the structure's order.", "The gradients are those of the magnetic state, whose order, uneven filling of the orbitals or slight distortion can give a site a gradient or an asymmetry that the structure's symmetry forbids. Where it makes a site's atoms differ, the largest is given. An NQR line leaves out the hyperfine field of that order, which would split it.", "The remaining notes are on the crystal's structure and ground state.", "In our tests on oxides, the gap in r²SCAN with a U missed measured ones by 0.5 eV on average, and was about as often too wide as too narrow.", "r²SCAN+U can choose the wrong magnetic order, or give one to a crystal that really has none."], "caution": "The crystal's structure or ground state is in some doubt; see the notes after the results.", "structure": {"cell": {"a": 5.065, "b": 6.433, "c": 6.524, "alpha": 109.55, "beta": 107.04, "gamma": 98.56}, "sites": [["Mn", "2i", 0.1196, 0.244, 0.0317], ["V", "2i", 0.3375, 0.8666, 0.7401], ["P", "2i", 0.3371, 0.3147, 0.61], ["O", "2i", 0.0919, 0.288, 0.3881], ["O", "2i", 0.2255, 0.1664, 0.7262], ["O", "2i", 0.2743, 0.9603, 0.045], ["O", "2i", 0.4093, 0.7583, 0.4464], ["O", "2i", 0.4407, 0.5699, 0.7826]], "relaxed_in": "r²SCAN+U (U = 1.7 eV on Mn and 1 eV on V)", "starting_structure": "a calculated one from the Open Quantum Materials Database"}, "values": {"sites": {"Mn": {"Vzz_1e21_V_per_m2": -6.3, "asymmetry": 0.79, "isotope": "55Mn", "quadrupole_coupling_size_MHz": 50.3, "highest_NQR_line_MHz": 13.8}, "V": {"Vzz_1e21_V_per_m2": -5.51, "asymmetry": 0.19, "Vzz_axis": "at 75° to its shortest bond (to O)", "isotope": "51V", "quadrupole_coupling_size_MHz": 6.93, "highest_NQR_line_MHz": 1.48}, "P": {"Vzz_1e21_V_per_m2": 0.55, "asymmetry": 0.51}, "O1": {"Vzz_1e21_V_per_m2": 9.45, "asymmetry": 0.52, "isotope": "17O", "quadrupole_coupling_size_MHz": 5.85, "highest_NQR_line_MHz": 1.68}, "O2": {"Vzz_1e21_V_per_m2": 9.29, "asymmetry": 0.67, "isotope": "17O", "quadrupole_coupling_size_MHz": 5.75, "highest_NQR_line_MHz": 1.61}, "O3": {"Vzz_1e21_V_per_m2": -3.26, "asymmetry": 0.7, "isotope": "17O", "quadrupole_coupling_size_MHz": 2.02, "highest_NQR_line_MHz": 0.561}, "O4": {"Vzz_1e21_V_per_m2": 9.19, "asymmetry": 0.47, "isotope": "17O", "quadrupole_coupling_size_MHz": 5.69, "highest_NQR_line_MHz": 1.64}, "O5": {"Vzz_1e21_V_per_m2": 9.06, "asymmetry": 0.49, "isotope": "17O", "quadrupole_coupling_size_MHz": 5.61, "highest_NQR_line_MHz": 1.61}}}, "ground_state": {"method": "r²SCAN+U", "program": "dft", "energy_above_hull_meV_per_atom": 49, "magnetic_order": "antiferromagnetic"}, "notes_on_the_results": {"notes": ["By Löwdin's projections, V's d orbitals hold 3.21 electrons, and dxy + dx²−y² − (dxz + dyz)/2 − dz² is −0.64, with z along the axis of Vzz. These counts move charge from anions to cations, so they compare only between sites with like neighbours, and to about 0.03 electron. A positive imbalance makes Vzz more positive, but uneven p orbitals, which aren't counted, often outweigh it.", "The remaining notes are on the crystal's structure and ground state.", "The electrons with a U may settle in several states, and this is the lowest that a search found in this cell."]}, "run_times": {"this_property": ["r²SCAN+U single point with electric field gradients (32 atoms, 120 k-points, spin-polarised): 1.7 min on 16 vCPUs (AMD EPYC).", "r²SCAN+U single point (32 atoms, 120 k-points, spin-polarised): 2.1 min on 16 vCPUs (AMD EPYC).", "Together these used 60 vCPU-minutes."]}}